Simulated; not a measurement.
{"formula": "NiRuGa2", "space_group": "P4/mmm", "property": "surface energy and work function", "of": {"face": "(0 0 1)", "termination": "half a plane of Ga, with NiRu at 1.52 Å beneath it as cut"}, "method": {"name": "r²SCAN on a slab", "program": "dft", "known_error": "In our r²SCAN tests, work functions were 0.2 eV too low on average and up to 0.7 (37 faces of 16 crystals), and five elements' mean surface energies within 21% of measurement; compounds' are untested."}, "notes": ["The slab has no spin, so any moment that Ni would take up at the face is left out.", "The surface stress is rough: in our test on one face of a metal, it went from 0.8 to 1.9 N/m with the mesh and the thickness.", "The cut leaves half of one plane on each side, and a face that ends in a whole plane can have very different values.", "The cut breaks 23.8 Ga–Ga (2.90 Å), 23.8 Ni–Ga (2.55 Å), 23.8 Ru–Ga (2.55 Å) and 6.0 Ru–Ru (3.04 Å) bonds per nm², for the two new faces together.", "The slab is bare and stoichiometric. A learned potential (PET-OMat) chose its cut and starting positions, from which r²SCAN relaxed it. A reconstruction may have been missed, and no other thickness was tried."], "caution": "The crystal's structure or ground state is in some doubt; see the notes after the results.", "structure": {"cell": {"a": 4.099, "c": 3.038}, "sites": [["Ni", "1a", 0, 0, 0], ["Ru", "1c", 0.5, 0.5, 0], ["Ga", "2e", 0, 0.5, 0.5]], "relaxed_in": "r²SCAN", "starting_structure": "a calculated one from the Open Quantum Materials Database", "slab": {"atoms": 20, "thickness_A": 15.2, "surface_cell": {"a": 4.1, "b": 4.1, "gamma": 90.0}}}, "values": {"surface_energy_J_per_m2": 1.82, "work_function_eV": 4.41, "tensile_surface_stress_averaged_over_directions_N_per_m": 2.2, "outer_atoms_move_out_from_slab_middle_A": {"Ga": -0.21}}, "ground_state": {"method": "r²SCAN", "program": "dft", "energy_above_hull_meV_per_atom": 10, "magnetic_order": "none"}, "notes_on_the_results": {"notes": ["The remaining notes are on the crystal's structure and ground state.", "Learned potentials relaxed some other structures of this formula and put them higher, and DFT didn't calculate them, so one may still be lower."]}, "run_times": {"this_property": ["The learned potential PET-OMat, first guess at the structure, which DFT may not use (4 atoms): 7 s on 4 vCPUs (Intel Xeon).", "The learned potential PET-OMat, screening and relaxations of candidate slabs, 3 runs (at most 112 atoms): from 27 s (1 face) to 2.2 min (13 faces) on 16 vCPUs, summing to 3.1 min.", "r²SCAN relaxation in a fixed cell, 2 runs (cell with vacuum): 42 s (16 atoms, 108 k-points, 4 steps) and 2.0 min (28 atoms, 64 k-points, 5 steps) on 4 vCPUs.", "r²SCAN relaxation in a fixed cell (20 atoms, 81 k-points, cell with vacuum, 6 steps): 13 s on 16 vCPUs (AMD EPYC).", "r²SCAN single point, 5 runs: from 24 s (4 atoms, 4,312 k-points) to 68 s (16 atoms, 252 k-points, cell with vacuum) on 4 vCPUs, summing to 3.8 min.", "r²SCAN single point (20 atoms, 196 k-points, cell with vacuum): 33 s on 16 vCPUs (Intel Xeon).", "Together these used 89 vCPU-minutes.", "These runs were for 3 cuts of its faces together."]}}